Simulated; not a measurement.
{"formula": "YAu4ZnAl2", "space_group": "R-3m", "property": "optical response and colour of a metal", "method": {"name": "r²SCAN", "program": "dft", "known_error": "In our tests on 21 metals, its reflectance near 633 nm missed the measured one by 4 percentage points in the median, but by 19 to 28 in copper, TiN and AuAl₂, and in an earlier test by 38 in VN."}, "notes": ["The spectrum is that of independent particles, without local fields or spin–orbit coupling. The free electrons' damping isn't calculated, but taken as 0.1 eV. The transitions between bands are smeared by 0.1 eV, and their lifetimes, which would smooth peaks and dips, are left out.", "A reflectance is a flat surface's at normal incidence, and the colour is that of its mirror reflection in daylight. They and ε are means over polarisations. The film is free-standing and has that mean ε, and the sunlight is AM1.5G. The sphere is far smaller than the wavelength, and a value for a range is a mean over photon energy. The dip is the lowest clear local minimum from 390 to 750 nm, and its place is only rough.", "r²SCAN puts the filled d bands of Au too high, so any transitions from them begin too low, in a true metal by some tenths of an eV.", "The lowest plasmon is taken as the first energy at which ε₁ rises through zero with an ε₂ under 2, or under 5 if that zero is sharp. The strongest peak of energy loss can lie far higher. Over 8 eV ε₁ often grazes zero, so the plasmon can be many eV wide, and another zero could have counted. Its energy hasn't been tested against measurement."], "structure": {"cell": {"a": 4.386, "c": 26.211}, "sites": [["Y", "3a", 0, 0, 0], ["Au", "6c", 0, 0, 0.1315], ["Au", "6c", 0, 0, 0.3967], ["Zn", "3b", 0, 0, 0.5], ["Al", "6c", 0, 0, 0.2424]], "relaxed_in": "r²SCAN", "starting_structure": "a calculated one from the Alexandria database"}, "values": {"unscreened_plasma_energy_of_free_electrons_eV": 5.99, "least_unscreened_plasma_energy_over_polarisations_eV": 4.82, "polarisation_of_plasmon_and_onset": "across c", "lowest_plasmon_eV": 12.48, "interband_onset_eV": null, "reflectance_percent": {"450 nm": 56, "550 nm": 61, "633 nm": 66, "650 nm": 69}, "permittivity_at_633_nm": {"ε1": -9.8, "ε2": 14}, "dip_in_reflectance": {"wavelength_nm": 420, "reflectance_percent": 52}, "interband_ε2": {"0.5 eV": 86, "0.75 eV": 63, "1 eV": 45, "1.25 eV": 34, "1.5 eV": 21, "2 eV": 14, "3 eV": 11, "5 eV": 5.5}, "plasmonic_quality_−ε1/ε2_at_633_nm": 0.71, "colour_CIELAB": {"L*": 83, "a*": 0, "b*": 5, "C*": 5}, "sunlight_absorbed_by_an_opaque_piece_percent": 28, "daylight_through_a_10_nm_film_percent": 28, "width_of_hyperbolic_range_eV": 0.0, "absorption_of_a_small_sphere_in_water_um2_per_um3": {"400 to 700 nm": 20, "700 to 1350 nm": 2.9}, "mean_interband_ε2_from_800_to_2500_nm": 48}, "ground_state": {"method": "r²SCAN", "program": "dft", "energy_above_hull_meV_per_atom": 58, "magnetic_order": "none"}, "notes_on_the_results": {"notes": ["The free electrons' plasma energy is 5.99 eV (6.5 across c and 4.8 along c). The plasmon is given for light polarised across c, where the crystal conducts best. That polarisation's ε₁ first rises through zero at 7.29 eV, but with an ε₂ of 3.3 that is too damped to count as a plasmon. With such a loss a zero counts only if its width is under a fifth of its energy, and this one's width is 4.18 eV. The lowest zero that is sharp, or has little loss, is the plasmon at 12.48 eV.", "For light polarised across c, the ε₂ of the transitions between bands is already over 1 at 0.3 eV, the lowest energy that is looked at, so no onset is given. A clear window, in which it stays under 1 just above the plasmon, is looked for only where the plasmon lies under 5 eV.", "At 633 nm, depending on the polarisation, it reflects 67% across c and 64% along c, a contrast of 3 points.", "The absorption of a small sphere of it in water has no strong, clear peak between 0.5 and 5 eV, but rises to 84 μm² per μm³ by 5 eV. The sphere's plasmon needs ε₁ near −3.5 and a small ε₂.", "From 7.75 eV to 8 eV, the highest that is looked at, ε₁ is negative for one polarisation and positive for another, and that is the widest of several such stretches. But to count as hyperbolic it has to be larger in size than ε₂ in both, and no such range is 0.05 eV wide. Within that stretch it comes nearest at 7.99 eV, where ε is −0.28 + 3.8i across c and 0.67 + 3.7i along c."]}, "run_times": {"this_property": ["r²SCAN single point with independent-particle optics (8 atoms, 400 k-points, 102 bands, k·p interpolation between the k-points): 60 s on 4 vCPUs (AMD EPYC)."]}}